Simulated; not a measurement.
{"title": "Selective deposition: binding and first reactions of SnCl₄ [tin tetrachloride] on bare Si(100), with buckled dimers (p(2×2))", "notation": "A star marks what is bound to the surface.", "series": [{"series": "Selective deposition: SnCl₄ [tin tetrachloride] on each surface", "what_changes": "the surface"}, {"series": "Selective deposition: each precursor on bare Si(100), with buckled dimers (p(2×2))", "what_changes": "the precursor"}], "method": {"slab": "The slab was cut from the bulk crystal, with 7 atomic layers and an H-capped back. The lowest 2 layers and their H are held. For this record DFT relaxed all but the 32 held atoms of the slab's 72 (Si₅₆H₁₆), in a periodic cell of 10.87 by 10.87 Å at 90° (1.18 nm²) that is 27.5 Å high.", "dft": "Plane-wave PAW DFT, with a cutoff of 510 eV (around which the plane waves fade out), a 2×2 mesh of k-points shifted from Γ by 0.5 and 0.5 of a step, Gaussian smearing of 0.01 eV and a dipole correction. Each gas is one molecule in a box, at the same cutoff. Structures were converged on r²SCAN+rVV10's own forces, to 0.03 eV/Å unless a doubt says otherwise, by our optimiser, in which a learned potential only chooses the next point. Each energy is then a single point with a search for lower electronic states, magnetic ones included. The values in HSE06-D3(BJ), optB88-vdW and rev-vdW-DF2 are such single points on r²SCAN+rVV10's structures, and not those methods' own minima or saddles. ωB97M-V was run only where r²SCAN+rVV10 gives the slab a gap of over 1.2 eV in all the states concerned.", "search_for_poses": "Poses of the whole molecule were proposed by the learned potential PET-MAD-S 1.6.0 and another learned potential, from 208 starts and by brief heating. DFT relaxed 7 of the lowest. The bound state is the lowest that stayed whole, of those and of the reactions' own starts, and a lower one may exist.", "search_for_reactions": "The sorts of reaction were chosen by rule, from the molecule's groups and the face's sites. Each was searched with the potential PET-MAD (PET-MAD-S 1.6, learned from r²SCAN without spin), with D3(BJ) added, from many docked starts at a few sites of each kind and from the lowest poses, by climbing from half-made bonds and by driving them. A second search with a learned potential proposed further paths. DFT followed the likeliest paths of the likeliest sorts, going by their tops and by how firmly their products are held. A product is its own path's, and a lower one may lie at another site. No barrier was searched for between the gas, the bound state and a path's own start. A lower path, or another reaction altogether, may exist.", "warnings": "The optimiser's points go through the program's interface for dynamics, which can warn of a trajectory's energy whenever the search jumps to an unrelated structure. A real change of electronic state at a given structure shows against its single point, and is then listed as a doubt.", "states": "All of these are r²SCAN+rVV10's, unless a key names another method. An atom's number is its place in the cell, and a bonded neighbour is any atom within about 1.3 times the sum of the covalent radii, which at a saddle can be a mere contact. Energies count from the surface before the step, with any arriving gas far away. An imaginary wavenumber is from DFT's curvature along a direction that the optimiser's model gave, so its size is a lower limit. Bader's charges are left out where their basins were doubtful, and on a slab with covalent bonds between like atoms, where their signs can mislead. Löwdin's are on another scale, and are too positive by the electrons that their orbitals miss, as their mean shows. A slab's gap and edges are those of the whole thin slab at its k-points, surface states and underside included, so they aren't the material's own. Those points omit Γ, so they can overstate even the slab's gap, and serve only to compare states. Where a molecule has no bound empty level, its LUMO is a state of its box. The dipole is the whole cell's, and is positive where its positive end is on top. Positions are those of the molecule and the atoms that hold it, with the vacuum along +z."}, "known_errors": ["This method's transition states missed our check against measurements: r²SCAN+rVV10 put 18 of 19, mostly of small molecules on silicon and metals, lower against the gas than experiments do, and was off by 0.38 eV on average (76% of their mean size, or 3.7 decades in a rate at 250 °C), and rev-vdW-DF2 by 0.30 eV (59%). A second check judged r²SCAN+rVV10's mean errors by pass marks that we fixed beforehand. Its measurements are mostly of small molecules, and its desorptions mostly of weakly bound ones, near 200 K. The 55 free-energy barriers to desorption from metals were 22% off, mostly too high, which passes, but is no better than guessing one value for all (rev-vdW-DF2 was 30% off, mostly too low, and misses). Without Au and Ag r²SCAN+rVV10's error is 32%, which would miss. The 31 on bare oxides and graphite were 18% off, which passes (rev-vdW-DF2 was 29% off, and misses). The 20 prefactors of desorption were 1.5 decades off, mostly too high, which only just passes, but is no better than guessing one value for all. The 16 free-energy barriers to a first reaction on metals were 26% off, mostly too low, which misses (rev-vdW-DF2 was 26% off, mostly too low, and misses). The 14 free-energy barriers to a layer's decomposition on metals were 51% off, mostly too high, which misses, and is no better than guessing one value for all (rev-vdW-DF2 was 50% off, and misses). The worst was four times too high, in a perfect layer that left its fragments no free site, and 3 more layers gave no value. The 10 chances that a precursor reacts at a collision were 4.2 decades off, too high in 8, which misses, and is no better than guessing one value for all (rev-vdW-DF2 was 4.0 decades off, too high in 8, and misses). About half of those references are our estimates from the dose that saturates a face, whereas the calculation is for its best site. The 12 chances that H₂ or CH₄ reacts at a collision with a metal were 1.6 decades off, too high in 12, which passes (rev-vdW-DF2 was 1.0 decades off, too high in 10, and passes). The 43 full layers' densities were 27% off, which misses. On metals the outcome was right for 42 of 43 molecules that react on heating, and 18 of 27 that leave whole, which misses. Another 5 of its slowest cases hadn't ended. No rate was checked for a precursor of Mo, Ru or Hf, on a native oxide, or for any precursor on a layer.", "In r²SCAN+rVV10, 39 bound states moved by 0.02 eV on average (1% of the binding), and by 0.2 eV at most. The tops of 34 fastest reactions moved by 0.11 eV (11% of the barrier): four were lower by 0.1 to 0.5 eV, and three were higher, the worst by 0.8 and 1.2 eV. Once a slower reaction's top fell by 0.5 eV, which made it the fastest. Both searches share their potentials and their rules for sites, so they can miss the same path.", "Outside the rates, energies are electronic ones, extrapolated to no smearing, with no zero-point, thermal or entropy terms and no spin–orbit coupling. They hold for this slab and coverage, and the slab's size wasn't varied for this case.", "The face is one ideal slab, without steps, defects or impurities other than any that its description names, and it carries one such molecule in each cell.", "These are calculated steps on ideal slabs, and no forecast of whether or where a film grows, even where the methods agree. A rule that we built on such steps called 22 of 50 published cases of selective deposition rightly (44%), where always saying “no selectivity” gets 25."], "doubts": ["The p(2×2) buckling stands in for the real face's closely related c(4×2).", "Some of these results are doubtful; see the notes after them."], "binding": {"value": {"quantity": "adsorption energy, which is negative where it binds. With its sign turned it's the barrier to desorption, if none lies in the way of adsorption", "eV": {"r²SCAN+rVV10": -0.48, "HSE06-D3(BJ)": -0.62, "optB88-vdW": -0.73, "rev-vdW-DF2": -0.58}, "agreement": "The slab's 4 methods with dispersion agree on the sign, and span 0.25 eV, or 52% of r²SCAN+rVV10's value."}, "relaxed_poses_above_the_lowest_in_r²SCAN+rVV10_eV": "0.00 (it reacted), 1.28 (it reacted), 1.49 (not taken as whole), 1.94 (it reacted), 2.25 (it reacted), 2.26 (it reacted), 5.04. These are the relaxations' own energies, before any search for a lower magnetic state.", "held_by": "1 bond between its Cl and the face's Si", "shortest_distances_Å": {"its Cl to the face's Si": 2.45}, "its_most_stretched_bond": "Sn–Cl, by 6%", "states": {"the surface alone": {"bonded_neighbours_Å": {"Si49": "Si41 2.33, Si48 2.33, Si52 2.34", "Si52": "Si49 2.34, Si43 2.39, Si44 2.39"}, "loewdin_charges_e": {"Si49": 0.24, "Si52": -0.12, "mean of all atoms": 0.04}, "gap_eV": {"r²SCAN+rVV10": 0.45, "HSE06-D3(BJ)": 0.81}, "band_edges_from_the_vacuum_eV": {"r²SCAN+rVV10": {"highest_filled": -5.35, "lowest_empty": -4.9}, "HSE06-D3(BJ)": {"highest_filled": -5.51, "lowest_empty": -4.7}}, "dipole_e_Å": -0.23}, "the free molecule": {"bonded_neighbours_Å": {"Sn73": "Cl77 2.30, Cl75 2.30, Cl76 2.30, Cl74 2.30", "Cl74": "Sn73 2.30"}, "loewdin_charges_e": {"Sn73": 1.33, "Cl74": -0.27, "mean of all atoms": 0.05}, "homo_lumo_gap_eV": {"r²SCAN+rVV10": 4.75, "HSE06-D3(BJ)": 5.72}}, "the bound molecule": {"bonded_neighbours_Å": {"Si49": "Si41 2.35, Si48 2.35, Si52 2.36, Cl74 2.45", "Si52": "Si49 2.36, Si43 2.37, Si44 2.37", "Sn73": "Cl76 2.31, Cl75 2.32, Cl77 2.32, Cl74 2.44", "Cl74": "Sn73 2.44, Si49 2.45"}, "loewdin_charges_e": {"Si49": 0.26, "Si52": -0.13, "Sn73": 1.2, "Cl74": -0.13, "mean of all atoms": 0.04}, "gap_eV": {"r²SCAN+rVV10": 0.4, "HSE06-D3(BJ)": 0.69}, "dipole_e_Å": -0.12}}, "vibrations": {"method": "r²SCAN+rVV10, harmonic, with imaginary wavenumbers written as negative", "moving_atoms": "Cl4SiSn", "zero_point_energy_less_the_reactants_eV": -0.0, "wavenumbers_per_cm": [379, 372, 365, 347, 324, 254, 153, 147, 116, 100, 100, 81, 58, 44, 34, 27, 18, 11]}, "positions_Å": "Si41 4.23 6.78 13.77; Si43 4.06 1.48 13.74; Si44 6.68 4.09 13.74; Si48 1.37 3.92 13.77; Si49 3.37 4.78 14.66; Si52 5.01 3.14 15.13; Sn73 1.68 6.57 18.07; Cl74 3.23 4.95 17.09; Cl75 -0.45 5.85 17.52; Cl76 1.93 6.42 20.37; Cl77 2.41 8.67 17.40"}, "notes_on_the_binding": ["HSE06-D3(BJ)'s values are less sure, since the program warned of the surface alone and the bound molecule (dispersion reference change)."], "reactions": [{"sort": "scission of its Sn–Cl bond", "equation": "SnCl₄ → SnCl₃* + Cl*", "reacting_bonds": {"where_the_path's_search_began": "with the molecule's Sn brought to a Si atom bonded to three Si, and its Cl to a Si atom bonded to three Si", "bonds_to_form": ["Sn73–Si50", "Cl75–Si49"], "bonds_to_break": ["Sn73–Cl75"]}, "outcome": "No barrier was found along this path. DFT followed it downhill to the reacted state. It starts 0.39 eV below the reactants apart, with the gas's nearest atom 3.9 Å from one of the surface's.", "values": [{"quantity": "reaction energy with all the products on the surface, from the reactants apart", "eV": {"r²SCAN+rVV10": -3.25, "HSE06-D3(BJ)": -3.45, "optB88-vdW": -3.43, "rev-vdW-DF2": -3.23}, "agreement": "The slab's 4 methods with dispersion agree on the sign, and span 0.22 eV, or 7% of r²SCAN+rVV10's value."}], "notes": ["HSE06-D3(BJ)'s values are less sure, since the program warned of the surface before the step and the path's end (dispersion reference change)."], "states": [{"state": "the path's start", "is": "no minimum, but the point from which DFT's free relaxation began, as the potential's search placed it", "energy_eV": -0.39, "lengths_Å": {"Sn73–Si50": 4.11, "Cl75–Si49": 3.88, "Sn73–Cl75": 2.31}}, {"state": "the path's end", "is": "a minimum", "energy_eV": -3.25, "lengths_Å": {"Sn73–Si50": 2.72, "Cl75–Si49": 2.08, "Sn73–Cl75": 4.32}, "bonded_neighbours_Å": {"Si49": "Cl75 2.08, Si41 2.34, Si48 2.36, Si52 2.40", "Si50": "Si42 2.34, Si41 2.35, Si53 2.43, Sn73 2.72", "Sn73": "Cl74 2.33, Cl77 2.38, Cl76 2.69, Si50 2.72", "Cl75": "Si49 2.08"}, "loewdin_charges_e": {"Si49": 0.38, "Si50": 0.07, "Sn73": 0.9, "Cl75": -0.22, "mean of all atoms": 0.04}, "gap_eV": {"r²SCAN+rVV10": 0.43, "HSE06-D3(BJ)": 0.75}, "dipole_e_Å": -0.49, "other_bonds_since_the_reactants": "Si51–Cl76 formed"}], "positions_Å": {"the path's end": "Si41 4.11 6.77 13.68; Si42 6.90 9.44 13.60; Si48 1.36 3.92 13.80; Si49 3.18 4.98 14.87; Si50 6.06 7.57 14.73; Si51 2.14 11.45 14.83; Si52 4.91 3.36 14.50; Si53 7.78 5.94 15.28; Sn73 5.19 9.11 16.79; Cl74 4.84 8.65 19.05; Cl75 2.93 5.43 16.88; Cl76 2.94 10.58 16.74; Cl77 6.51 11.08 16.85"}}], "other_sorts_that_were_searched": [{"sort": "a reaction in which its Sn–Cl bond parts", "equation": "SnCl₄ → SnCl₂* + Cl* + Cl*", "outcome": "A proposed pose had this reaction, but DFT found no way to it from the gas."}], "rates": {"about": "Rates are by transition-state theory, from each named method's energies on r²SCAN+rVV10's structures, with a value for each temperature. The spread is the range of the methods' logarithms. rev-vdW-DF2 and optB88-vdW are close kin, so their agreement shows little. Gases are ideal, with their translation, rigid rotation, symmetry number and spin. Calculated vibrations are r²SCAN+rVV10's harmonic ones, of the whole molecule and of the surface's light atoms that it engages. A small imaginary one counts as real, and any under 50 cm⁻¹ is raised to that. Every site is taken to cover 0.2 nm², to match the calculated one, to ignore its neighbours and to trap each molecule that strikes it while it's empty. Desorption follows from that by detailed balance. “At once” marks a constant over kT/h, about 10¹³ s⁻¹, where this theory fails and no spread is given. A reaction's rate is how fast an unreacted site is converted for good, if that were its only reaction. A product can fall back until its by-product leaves, or until a further step uses it up, which is assumed to take a second. Only the time that a site spends unreacted is counted, so a rate can exceed that step's. A reaction with no barrier, whose product lies below the bound molecule, is taken straight from the gas, with no wait as that molecule, so its rate is an upper limit. The rate includes the wait for a molecule, so it can't exceed the collisions, and methods that all reach that limit may still differ on the barrier. Tunnelling, other conformers and a weakly bound molecule's free gliding are left out, so the spread isn't the whole error. These are single steps on an ideal face, and not rates of growth.", "celsius": [150, 250, 350, 450], "gas_pressure_Pa": 10, "log10_collisions_with_a_site_per_second": [4.2, 4.2, 4.1, 4.1], "the_whole_molecule": {"vibrations": "calculated", "entropy_of_adsorption_J_per_mol_K_at_250_C_and_1_bar": -147, "desorption": {"log10_prefactor_per_second_at_250_C": 15.6, "arrhenius_activation_energy_eV_at_250_C": {"r²SCAN+rVV10": 0.37, "rev-vdW-DF2": 0.47, "optB88-vdW": 0.62, "HSE06-D3(BJ)": 0.51}, "log10_rate_constant_per_second": {"r²SCAN+rVV10": [11.2, 12.1, 12.6, 13.0], "rev-vdW-DF2": [9.9, 11.0, 11.7, 12.2], "optB88-vdW": [8.2, 9.6, 10.6, 11.2], "HSE06-D3(BJ)": [9.5, 10.6, 11.4, 12.0], "spread": [3.0, 2.5, 2.0, 1.8]}}, "log10_share_of_sites_taken_if_it_did_not_react": {"r²SCAN+rVV10": [-7.0, -7.9, -8.5, -8.9], "rev-vdW-DF2": [-5.7, -6.9, -7.6, -8.1], "optB88-vdW": [-4.0, -5.5, -6.5, -7.2], "HSE06-D3(BJ)": [-5.3, -6.5, -7.3, -7.9], "spread": [3.0, 2.4, 2.0, 1.7]}}, "reactions": [{"equation": "SnCl₄ → SnCl₃* + Cl*", "note": "No barrier was found on the path to its product, so its rate is an upper limit.", "vibrations": "calculated", "log10_chance_that_a_colliding_molecule_reacts_before_it_leaves": {"r²SCAN+rVV10": [0.0, 0.0, 0.0, 0.0], "rev-vdW-DF2": [0.0, 0.0, 0.0, 0.0], "optB88-vdW": [0.0, 0.0, 0.0, 0.0], "HSE06-D3(BJ)": [0.0, 0.0, 0.0, 0.0], "spread": [0.0, 0.0, 0.0, 0.0]}, "log10_rate_per_site_per_second": {"r²SCAN+rVV10": [4.2, 4.2, 4.1, 4.1], "rev-vdW-DF2": [4.2, 4.2, 4.1, 4.1], "optB88-vdW": [4.2, 4.2, 4.1, 4.1], "HSE06-D3(BJ)": [4.2, 4.2, 4.1, 4.1], "spread": [0.0, 0.0, 0.0, 0.0]}}]}, "notes_on_the_results": {"doubts": ["The search for poses also met a reacted state (SnCl₄ → SnCl₂* + Cl* + Cl*) at about -5.5 eV in r²SCAN+rVV10, below the bound molecule and every product on the surface that is given. No path to it is given, so the molecule may be held more firmly than these values and rates suggest."]}, "run_times": ["placing of the adsorbate's starts, by geometry alone: 2 s on 4 vCPUs (Intel Xeon).", "relaxations with a learned potential, and not DFT, 2 runs (77 atoms): 3 to 24 s each on one shared H100.", "anneals by molecular dynamics, and relaxations with a learned potential, and not DFT, 3 runs (77 atoms): 18 to 65 s each on one shared H100.", "search for poses with the learned potential PET-MAD-S 1.6.0 and D3 (77 atoms): 509 s on 16 vCPUs (Intel Xeon).", "r²SCAN+rVV10 relaxation, with the learned potential PET-MAD choosing the steps, 14 runs (72 to 77 atoms): 38 to 404 s each on 16 vCPUs (AMD EPYC, Intel Xeon).", "r²SCAN+rVV10 single point, with a search for lower electronic states, 12 runs (72 to 77 atoms): 94 to 280 s each on 16 vCPUs (AMD EPYC, Intel Xeon).", "r²SCAN+rVV10 relaxation of a molecule in the DFT code, with the learned potential PET-MAD choosing the steps (5 atoms): 27 s on 8 vCPUs (AMD EPYC).", "r²SCAN+rVV10 single point of a molecule in the DFT code, with a search for lower electronic states (5 atoms): 25 s on 8 vCPUs (AMD EPYC).", "search for the step's paths with the learned potential PET-MAD and D3(BJ) (77 atoms): 4,139 s on 16 vCPUs (AMD EPYC).", "first guesses at the step's saddles with the learned potential PET-MAD and D3(BJ) (77 atoms): 215 s on 16 vCPUs (AMD EPYC).", "searches for saddles and their ends with a learned potential, and not DFT, 2 runs (77 atoms): 20 to 192 s each on one shared H100.", "checks of the proposed structures with the learned potential PET-MAD and D3(BJ) (77 atoms): 38 s on 8 vCPUs (AMD EPYC).", "r²SCAN+rVV10 search for saddles and their ends in the DFT code, with the learned potential PET-MAD choosing the steps, 2 runs (77 atoms): 163 to 3,549 s each on 32 vCPUs (AMD EPYC).", "rev-vdW-DF2 single point of a molecule in the DFT code, with a search for lower electronic states (5 atoms): 15 s on 8 vCPUs (AMD EPYC).", "optB88-vdW single point of a molecule in the DFT code, with a search for lower electronic states (5 atoms): 17 s on 8 vCPUs (AMD EPYC).", "HSE06-D3(BJ) single point of a molecule in the DFT code, with a search for lower electronic states (5 atoms): 18 s on 8 vCPUs (AMD EPYC).", "rev-vdW-DF2 single point, with a search for lower electronic states, 5 runs (72 to 77 atoms): 56 to 126 s each on 16 vCPUs (AMD EPYC, Intel Xeon).", "optB88-vdW single point, with a search for lower electronic states, 5 runs (72 to 77 atoms): 57 to 182 s each on 16 vCPUs (AMD EPYC, Intel Xeon).", "HSE06-D3(BJ) single point, with a search for lower electronic states, 5 runs (72 to 77 atoms): 183 to 329 s each on 16 vCPUs (AMD EPYC).", "r²SCAN+rVV10 search near a path's top in the DFT code, with the learned potential PET-MAD choosing the steps (77 atoms): 748 s on 16 vCPUs (Intel Xeon).", "r²SCAN+rVV10 force constants by finite differences in the DFT code, 4 runs (72 to 77 atoms): 72 to 833 s each on 16 vCPUs (AMD EPYC, Intel Xeon).", "r²SCAN+rVV10 force constants by finite differences in the DFT code (5 atoms): 447 s on 8 vCPUs (Intel Xeon)."]}